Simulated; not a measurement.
{"material": "amorphous HfSiO₄", "nominal_atomic_percent": {"Hf": 16.67, "O": 66.67, "Si": 16.67}, "how_its_cells_were_made": "The learned potential PET-MAD-S 1.6 cooled 6 melts of about 102 atoms (starting temperature 4200 to 4400 K) at 92 to 98 K/ps, with its pressure corrected to DFT's, to 45% of their starting temperature, and then to 300 K in a few ps. VASP, in r²SCAN+rVV10 without spin, then relaxed each glass's atoms and volume at 0 K. Springs kept the hot anions from pairing. So fast a quench leaves more disorder than a real glass has, and the composition may really crystallise or unmix.", "cells": 6, "density": {"method": "The volume that VASP's r²SCAN+rVV10 gave after the learned potential's quench.", "known_error": "It was 4% from the measured density (root mean square) in 45 oxide glasses and dense films.", "g_per_cm3": 5.45}, "thermal_conductivity": {"method": "Calculated by the harmonic theory of Allen and Feldman, in r²SCAN+rVV10 without spin, by our plane-wave PAW DFT code. That relaxed each cell's atoms again at its volume, to 0.003 eV/Å, and found its force constants by perturbation theory, at 500 eV and Γ. They were interpolated to 4×4×4 wavevectors, with the long-ranged forces of the Born charges. A mode's diffusivity sums its couplings to the others by the heat flux, and we gave that sum's delta function a Gaussian's standard deviation of 1.2 to 1.3 meV, which is four spacings of the lower half of the modes. The modes have Bose–Einstein statistics, and the structure is frozen at every temperature. Anharmonicity, the long free paths of sound waves, any electrons' heat and a film's interfaces are left out.", "known_error": "It usually reads low, and it failed its check on films. For about 55 bulk oxide glasses at room temperature, it gave a median 0.8 of the measured value, and 0.65 to 1.1 for eight in ten. About a quarter of those were measured as diffusivities, which we multiplied by our own heat capacities. For 19 oxide and nitride films the median was 0.8 too, but that range was 0.5 to 1.6, and it predicted the changes between one laboratory's films no better than assuming none. In–Zn and In–Ga–Zn oxides read 0.45 to 0.75, and no oxide of Hf or Zr could be checked. Other temperatures are nearly unchecked, and the cold values can be much lower still, as Si₃N₄'s was at 100 K.", "numerical_tests": "In tests on three to fourteen oxide cells each, other k-points, a higher cutoff or HSE06 moved the value at 300 K by under 2%. Twice the atoms moved Al₂O₃'s by 2%, and SiO₂'s by −1 ± 8%. VASP's force constants, with our own sum, agreed within 3% in two cells.", "at_300_k_w_per_m_k": 0.585, "its_standard_error_over_the_cells": 0.01, "by_cell_at_300_k_w_per_m_k": {"1": 0.574, "2": 0.571, "3": 0.648, "4": 0.553, "5": 0.608, "6": 0.556}, "thermal_diffusivity_at_300_k_mm2_per_s": 0.288, "by_temperature_w_per_m_k": {"100 K": 0.314, "150 K": 0.415, "200 K": 0.488, "250 K": 0.543, "300 K": 0.585, "400 K": 0.643, "500 K": 0.68, "600 K": 0.703}}, "minimum_thermal_conductivity": {"method": "Cahill and Pohl's formula, for comparison, with the speeds of sound from Voigt's averages of VASP's r²SCAN+rVV10 elastic constants. For those a learned potential proposed how the ions follow a strain.", "known_error": "For about 75 oxides and nitrides, the value at 300 K was a median 1.0 times the measured one, and 0.7 to 1.6 for eight in ten. Such cells' Young's moduli average about a fifth under the measured ones, so the speeds are probably a tenth low.", "longitudinal_and_transverse_speeds_km_per_s": [4.54, 2.54], "at_300_k_w_per_m_k": 0.85, "at_high_temperature_w_per_m_k": 0.93}, "thermodynamics": {"method": "Our harmonic sums over the same r²SCAN+rVV10 modes of our DFT code, at constant volume.", "known_error": "They weren't checked against measurements. They leave out anharmonicity, expansion, the glass transition and the configurational entropy.", "heat_capacity_j_per_g_k": {"100 K": 0.151, "150 K": 0.225, "200 K": 0.285, "250 K": 0.334, "300 K": 0.372, "400 K": 0.427, "500 K": 0.462, "600 K": 0.485}, "vibrational_entropy_at_300_k_j_per_k_and_mole_of_atoms": 17.6, "zero_point_energy_mev_per_atom": 85.8}, "vibrations": {"method": "Our sums over the same harmonic r²SCAN+rVV10 modes and Allen–Feldman diffusivities of our DFT code, with the cells pooled. A participation ratio is 1 where all atoms share a mode's energy equally.", "known_error": "They weren't checked against measurements. In four cells of various glasses, VASP's wavenumbers agreed within about 5 cm⁻¹ (root mean square). So small a cell describes the lowest band poorly, and overstates a localised mode's participation ratio.", "columns": ["per cent of the modes", "their mean diffusivity in mm²/s", "per cent of the conductivity at 300 K", "their mean participation ratio at Γ", "per cent of the infrared intensity at Γ, by the Born charges of every cell"], "by_wavenumber_per_cm": {"0 to 100": [8.9, 0.558, 25.4, 0.21, 0.4], "100 to 200": [15.5, 0.344, 26.3, 0.33, 2.3], "200 to 300": [13.5, 0.258, 16.0, 0.36, 5.3], "300 to 400": [12.8, 0.226, 11.9, 0.34, 9.3], "400 to 500": [11.0, 0.199, 7.8, 0.31, 10.8], "500 to 600": [9.6, 0.193, 5.6, 0.25, 11.0], "600 to 700": [5.7, 0.171, 2.4, 0.19, 8.1], "700 to 800": [4.9, 0.138, 1.3, 0.15, 6.9], "800 to 900": [4.0, 0.134, 0.8, 0.13, 9.7], "900 to 1000": [6.0, 0.155, 1.1, 0.14, 16.8], "1000 to 1100": [5.5, 0.234, 1.1, 0.15, 13.7], "1100 to 1200": [2.1, 0.215, 0.3, 0.07, 4.9], "1200 to 1300": [0.3, 0.037, 0.0, 0.02, 0.8]}}, "dielectric_response": {"method": "Perturbation theory in r²SCAN+rVV10 by our DFT code, on a shifted 2×2×2 mesh, with the ions' part from the harmonic modes at Γ. One soft mode can dominate that part in a cell, so these are medians over every cell.", "known_error": "These weren't themselves checked against measurements. In 356 oxide cells both constants were a median 2% above those of a method in VASP, whose static constant erred by about 25% against measured oxides. That one was 1.6 to 1.8 times too high for five of nine films with much La or Zr, and only 0.4 to 0.6 of the four highest measured constants, those of Nb₂O₅, SrTa₂O₆, LaLuO₃ and a bismuth borate.", "electronic_dielectric_constant": 3.09, "static_dielectric_constant": 9.43, "mean_born_charges_e": {"Hf": 4.52, "O": -2.01, "Si": 3.47}}, "run_times": ["r²SCAN+rVV10 relaxation, perturbation theory with a field and Allen–Feldman sums in our DFT code, 6 runs (102 atoms): 626 to 747 s each on 16 vCPUs (AMD EPYC)."]}